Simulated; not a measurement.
{"formula": "Cd3BeTe4", "space_group": "I-42m", "property": "point defect", "of": {"defect": "interstitial Be"}, "method": {"name": "HSE06 supercell at one k-point, with the atoms held where r²SCAN+rVV10 left them after a search in PBEsol, and corrected for its size", "program": "VASP 6.6.1, with our DFT code for the band gap and the permittivities, and pydefect 0.10.1 for the correction"}, "notes": ["Charges from +2 to 0 were calculated, in a supercell of 48 atoms whose images lie 11.8 Å apart. There, at one mean-value k-point, away from Γ, VASP relaxed seven defect structures with PBEsol, and then, with r²SCAN+rVV10, the best at each charge that the defect held. A relaxation stops, often at its first step in the second functional, once it is predicted to gain under 4 meV more in the first or 8 meV in the second, and that gain is counted. One that runs out of steps may have up to 50 meV left. The size correction (after Kumagai and Oba) uses a static permittivity of 10.1 to 10.4 by axis.", "Only its likeliest places were calculated, so a lower one may have been missed. Only the nearest neighbours are listed, so longer bonds may be left out.", "The remaining notes are on the crystal's structure and ground state.", "The gap in r²SCAN+rVV10 is typically 20 to 30% too narrow, by our tests.", "With spin–orbit coupling a gap in r²SCAN+rVV10 is usually too narrow, so it needn't be nearer the real one than the gap without."], "caution": "Some of these results are doubtful; see the notes after them.", "values": {"host_band_gap_eV": 2.07, "stable_charges": [2, 0], "further_charges_may_be_stable": true, "transition_levels": [{"charges": "+2/0", "above_valence_band_eV": 1.67, "below_conduction_band_eV": 0.39}]}, "structure": {"cell": {"a": 6.305, "c": 12.496}, "sites": [["Cd", "2a", 0, 0, 0], ["Cd", "4d", 0, 0.5, 0.25], ["Be", "2b", 0, 0, 0.5], ["Te", "8i", 0.2248, 0.2248, 0.3857]], "relaxed_in": "r²SCAN+rVV10", "starting_structure": "a calculated one from the Alexandria database"}, "ground_state": {"method": "r²SCAN+rVV10", "program": "our DFT code", "energy_above_hull_meV_per_atom": 15, "magnetic_order": "none"}, "notes_on_the_results": {"notes": ["VASP then ran HSE06 on three of the defect's structures and on the perfect cell, with the atoms held. Those are the states that were stable in r²SCAN or might become so, and the hybrid hasn't tested any other charge. The valence-band top is the perfect cell's highest level, moved by r²SCAN's step from its k-point to the true top, and the gap of 2.1 eV is HSE06's by our DFT code. These values leave out spin–orbit coupling, which narrows the ground state's gap by 0.27 eV.", "As the Fermi level rises through the gap, the defect's charge goes from +2 to 0. (+2/0) lies 1.67 eV above the valence-band top and 0.39 eV below the conduction-band bottom. It takes more than one electron at once (negative U), and there the charge +1 lies 0.11 eV higher. No negative state was found to be stable in the gap.", "Counting from the valence-band top, the study from r²SCAN+rVV10's energies, in the same gap, has (+2/0) at 1.56 eV.", "At a charge of +2, it has 4 Te at 2.53 to 2.56 Å. At a charge of 0, it has 1 Cd at 2.44 Å and 2 Te at 2.52 to 2.57 Å.", "No run was made at a negative charge, since the search stops where PBEsol shows no level of the defect's own for more electrons, so such a state isn't ruled out."], "on_the_method": {"known_error": "This sort of defect wasn't checked systematically, but donors' levels deeper than 0.1 eV were 0.3 eV from measured ones on average, and anion vacancies' 0.5 eV."}}, "run_times": {"this_property": ["Our DFT code, r²SCAN single point, 2 runs (8 atoms): 8 s (36 k-points) and 11 s (147 k-points) on 4 vCPUs (AMD EPYC).", "Our DFT code, r²SCAN single point with band energies, 2 runs (8 atoms, 36 k-points): 7 s (bands at 3 k-points) and 16 s (bands at 39 k-points) on 4 vCPUs (AMD EPYC).", "Our DFT code, HSE06 single point with band energies (8 atoms, 75 k-points, bands at 2 k-points): 69 s on 16 vCPUs (AMD EPYC).", "Our DFT code, r²SCAN single point with band energies (8 atoms, 75 k-points, bands at 4 k-points): 9 s on 4 vCPUs (AMD EPYC).", "Our DFT code, r²SCAN DFPT Γ-point phonons, permittivity and Born charges with their ground state (8 atoms, 75 k-points, 6×6×6 k-mesh for the density and further k-points of its own for the field's response): 51 s on 16 vCPUs (AMD EPYC).", "pydefect, finite-size charge corrections, 9 runs: 2 to 3 s each on 4 vCPUs, summing to 19 s.", "Its runs, timed or not, include those on the perfect crystal, and the semilocal search for the defect's structures."]}}